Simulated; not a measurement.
{"material": "amorphous SiO₂/largely crystalline HfO₂ with an oxide layer of 75% Mo and 25% Pb", "family": "dipole layers between amorphous silica and largely crystalline hafnia", "design": {"dopant": "Mo", "codopant": "Pb", "share": 25}, "added_cations_1e14_per_cm2": {"Mo": 5.44, "Pb": 1.81}, "method": "Learned potentials made this structure. NEP89 quenched the two films, and PET-MAD relaxed them, and then, with every mass set to 25 u, melted the middle of the stack at 5000 K, held it at 3200 K for 4.5 ps, cooled it to 1400 K in 9 ps and then to 100 K, and relaxed it. r²SCAN at 500 eV (PAW, Γ point, dipole correction) then relaxed it for up to 12 steps, towards 0.12 eV/Å. Atoms tagged 0 stayed where the potentials put them, and those tagged 2 moved as one body. The undoped stacks' and crystalline oxides' values were calculated beforehand in the DFT code, with the same PAW files. A threshold shift is the vacuum step of a blank, which is the same stack with a layer of HfO₂, less this stack's.", "check_against_measurements": "This method missed its check: for six elements, differences between mean shifts were 0.32 V off, where 0.25 was allowed and predicting no change gives 0.44. That supports a large change's direction, and not its size. The other quantities are unchecked. No measured shift was compared for Mo. No measured shift was compared for Pb.", "limits": "There is no silicon channel, gate metal or fixed charge, and the layer was put at the interface by hand. The potentials have no explicit long-range electrostatics. PET-MAD's energies favour large dipoles more than r²SCAN's do, so it probably exaggerates differences between layers. The slab's free faces can set its gap. The melt's height is fixed by an assumed volume for each oxide, which the added thickness mostly repeats.", "note": "This is one small glass. Its step scatters from glass to glass by 0.6 to 1.2 V, depending on the layer, so only the mean of many is a prediction. A state's shares are as the DFT code divides it among the atoms, and another division would give other shares.", "zero_of_the_shifts": "The blank only adds HfO₂ to HfO₂, which should shift nothing, yet its vacuum step lies 0.26 ± 0.05 V from that of the stack with no layer, for an unknown cause. So the zero of these shifts is unsure by about that much, and those from the blank were mostly more negative than the measured ones.", "threshold_shift_of_all_cells_V": {"mean": -0.467, "standard_error": 0.072, "cells": 124, "mean_from_the_stack_with_no_layer": -0.209}, "r2SCAN": {"vacuum_step_hafnia_less_silica_eV": -1.102, "slab_gap_eV": 2.332, "highest_filled_state_shares": {"O": 0.93, "Si": 0.0, "Hf": 0.06, "Mo": 0.01, "Pb": 0.0}, "lowest_empty_state_shares": {"O": 0.36, "Si": 0.0, "Hf": 0.04, "Mo": 0.58, "Pb": 0.01}, "threshold_shift_V": -0.457, "largest_force_left_eV_per_angstrom": 0.097, "dopants": {"Mo": {"effective_coordination_number": 3.86, "oxygen_bond_angstrom": 1.79, "share_of_its_oxygens_on_Si": 0.21, "share_of_its_oxygens_on_Hf": 0.46}, "Pb": {"effective_coordination_number": 2.89, "oxygen_bond_angstrom": 2.288, "share_of_its_oxygens_on_Si": 0.29, "share_of_its_oxygens_on_Hf": 0.43}}, "Si_O_Si_bridges": 44, "oxygens_on_one_Si": 8, "O_O_bonds": 0}, "structure_from_the_learned_potentials": {"cell_angstrom": [10.5, 10.5, 31.0], "elements": "O O Si O O O O Si Si O O Si O O O Si O O Si Si Si O O Si O O O Si O O Si Si O O O O O Si Si O O O Si Si O O Si O O Si O O O O O O O O O Si O Si Si O O O O Si Si O O Si O Hf O Hf O Hf Hf O O Hf Hf O O O O Hf O O O O O O O Hf O Hf O Hf O Hf O O Hf O O Hf O O O Hf O Hf O O O O O Hf O O O Hf O O O O Hf Hf O Hf Hf Hf O O O Hf O O O O O Hf Mo O O O O O O O Mo O Pb O O Mo Pb O O O O O O Mo O Mo O Mo O O", "tags": "0111010001010011100100100000110011000100101011101110101000011010111101111122111211212222112221121111121221112222222211111211121212211212222112221111111111111111111111111111", "positions_angstrom": [[2.293, 9.936, 7.431], [7.812, 0.669, 10.188], [0.995, 10.012, 13.988], [2.887, 5.941, 10.727], [10.026, 10.475, 7.636], [5.512, 10.148, 10.923], [7.614, 9.796, 6.328], [3.198, 8.731, 6.837], [0.568, 2.601, 8.904], [1.06, 8.549, 14.716], [9.346, 1.275, 5.54], [2.687, 2.0, 14.992], [1.461, 1.271, 8.912], [9.196, 4.045, 5.671], [5.652, 3.228, 12.57], [6.759, 6.243, 9.948], [9.977, 6.232, 12.369], [6.15, 9.936, 8.483], [1.002, 10.329, 8.331], [6.972, 4.007, 11.99], [3.392, 6.002, 7.713], [3.493, 7.612, 7.99], [5.978, 7.534, 10.501], [0.441, 7.893, 6.037], [5.853, 1.203, 6.522], [0.282, 7.858, 7.678], [1.754, 5.787, 7.78], [6.083, 5.442, 6.979], [8.319, 6.596, 10.218], [3.85, 1.944, 16.154], [0.398, 6.431, 8.489], [9.341, 2.633, 6.46], [6.464, 4.809, 10.641], [3.487, 3.462, 11.158], [2.081, 8.043, 5.765], [0.166, 2.857, 7.362], [4.703, 9.292, 6.355], [2.912, 4.454, 10.011], [6.062, 10.117, 6.867], [10.09, 9.16, 5.455], [4.099, 5.344, 12.943], [6.029, 2.026, 8.982], [3.283, 6.571, 12.18], [9.2, 10.286, 6.231], [0.84, 9.539, 9.756], [1.492, 3.801, 9.548], [0.196, 9.849, 11.199], [9.614, 5.577, 7.893], [9.982, 0.778, 11.45], [4.119, 3.714, 12.636], [9.687, 2.587, 9.716], [6.267, 6.156, 8.422], [4.175, 7.96, 12.173], [4.55, 5.86, 6.512], [1.286, 9.76, 12.399], [10.116, 6.56, 5.525], [7.469, 5.895, 6.205], [5.995, 3.833, 6.983], [8.076, 2.392, 7.44], [6.294, 0.494, 9.697], [2.118, 0.543, 14.545], [9.087, 5.544, 6.316], [8.844, 1.75, 10.8], [3.85, 4.76, 8.683], [9.598, 8.635, 11.419], [7.527, 5.115, 12.993], [6.704, 8.56, 12.836], [9.622, 7.041, 11.019], [6.465, 2.39, 7.465], [8.094, 2.879, 11.67], [0.369, 6.686, 10.044], [5.585, 8.634, 11.605], [6.34, 4.639, 21.588], [8.231, 0.54, 21.449], [4.58, 0.521, 23.535], [8.072, 1.783, 25.114], [2.729, 9.877, 21.913], [1.198, 6.317, 21.451], [3.915, 1.196, 18.253], [6.318, 2.934, 25.543], [7.731, 2.199, 20.294], [2.931, 3.256, 20.542], [9.818, 4.369, 24.012], [6.256, 10.154, 21.809], [4.579, 5.771, 23.53], [9.825, 0.492, 25.488], [1.068, 0.526, 23.531], [4.574, 7.03, 25.111], [9.762, 1.81, 21.768], [3.008, 7.146, 17.758], [9.827, 8.184, 25.541], [8.075, 8.499, 23.728], [4.577, 8.498, 23.723], [6.304, 7.297, 21.818], [9.702, 7.215, 21.211], [4.573, 1.783, 25.114], [2.803, 0.914, 19.855], [4.495, 6.176, 21.445], [9.929, 9.814, 21.882], [6.298, 3.61, 19.742], [5.0, 10.074, 19.384], [1.069, 1.784, 25.113], [2.913, 4.677, 21.957], [1.069, 3.25, 23.721], [1.071, 7.034, 25.108], [9.664, 8.096, 18.419], [9.043, 7.786, 14.193], [9.626, 3.233, 20.351], [6.328, 0.493, 25.486], [4.572, 3.245, 23.719], [2.821, 5.741, 25.473], [9.825, 9.621, 24.015], [8.068, 5.776, 23.531], [2.82, 4.364, 24.009], [8.069, 3.249, 23.723], [1.063, 5.774, 23.528], [1.603, 5.189, 19.841], [2.854, 1.942, 22.09], [4.595, 7.65, 19.827], [6.377, 8.659, 20.312], [3.017, 3.116, 18.388], [2.822, 8.181, 25.539], [0.879, 4.97, 17.332], [4.253, 0.543, 21.419], [5.579, 8.152, 17.279], [6.322, 5.741, 25.487], [9.751, 4.67, 21.798], [6.322, 8.183, 25.545], [2.756, 5.157, 18.201], [6.328, 9.616, 24.017], [8.08, 0.526, 23.532], [1.162, 0.814, 21.415], [8.019, 6.016, 21.329], [6.32, 4.368, 24.014], [4.323, 4.902, 19.742], [9.82, 2.935, 25.541], [2.822, 0.492, 25.482], [8.073, 7.031, 25.115], [2.821, 2.933, 25.539], [2.893, 7.174, 21.872], [8.242, 4.682, 19.655], [1.074, 8.501, 23.717], [9.818, 5.742, 25.483], [2.825, 9.617, 24.014], [0.253, 7.022, 13.906], [6.26, 4.613, 17.822], [7.51, 0.591, 13.054], [1.924, 6.849, 12.998], [7.374, 7.048, 19.608], [0.287, 10.439, 19.641], [6.179, 3.592, 15.256], [1.273, 7.992, 20.11], [8.132, 9.753, 13.865], [9.994, 2.718, 18.218], [8.197, 6.278, 17.773], [7.382, 9.76, 15.375], [4.888, 2.322, 20.471], [0.067, 3.501, 16.743], [6.852, 6.601, 14.293], [1.318, 2.665, 15.648], [3.358, 9.915, 17.398], [8.156, 9.596, 20.052], [1.034, 2.664, 20.389], [3.265, 2.883, 13.756], [9.92, 10.42, 14.169], [10.195, 8.776, 19.931], [3.9, 4.756, 16.434], [5.254, 3.596, 16.657], [9.137, 3.915, 15.938], [4.154, 8.468, 18.155], [5.675, 2.242, 17.98], [0.324, 5.763, 14.998]]}, "structure_after_r2SCAN": {"cell_angstrom": [10.5, 10.5, 31.0], "elements": "O O Si O O O O Si Si O O Si O O O Si O O Si Si Si O O Si O O O Si O O Si Si O O O O O Si Si O O O Si Si O O Si O O Si O O O O O O O O O Si O Si Si O O O O Si Si O O Si O Hf O Hf O Hf Hf O O Hf Hf O O O O Hf O O O O O O O Hf O Hf O Hf O Hf O O Hf O O Hf O O O Hf O Hf O O O O O Hf O O O Hf O O O O Hf Hf O Hf Hf Hf O O O Hf O O O O O Hf Mo O O O O O O O Mo O Pb O O Mo Pb O O O O O O Mo O Mo O Mo O O", "tags": "0111010001010011100100100000110011000100101011101110101000011010111101111122111211212222112221121111121221112222222211111211121212211212222112221111111111111111111111111111", "positions_angstrom": [[2.293, 9.936, 7.431], [7.82, 0.663, 10.149], [0.927, 10.063, 13.998], [2.875, 5.953, 10.714], [10.026, 10.475, 7.636], [5.508, 10.161, 10.921], [7.614, 9.796, 6.328], [3.198, 8.731, 6.837], [0.568, 2.601, 8.904], [1.011, 8.598, 14.72], [9.346, 1.275, 5.54], [2.571, 2.067, 15.02], [1.461, 1.271, 8.912], [9.196, 4.045, 5.671], [5.603, 3.251, 12.603], [6.739, 6.247, 9.955], [9.933, 6.266, 12.372], [6.15, 9.936, 8.483], [1.002, 10.329, 8.331], [6.924, 4.008, 12.001], [3.392, 6.002, 7.713], [3.493, 7.612, 7.99], [5.986, 7.555, 10.503], [0.441, 7.893, 6.037], [5.853, 1.203, 6.522], [0.282, 7.858, 7.678], [1.754, 5.787, 7.78], [6.083, 5.442, 6.979], [8.304, 6.572, 10.215], [3.707, 1.98, 16.199], [0.398, 6.431, 8.489], [9.341, 2.633, 6.46], [6.41, 4.829, 10.664], [3.458, 3.477, 11.177], [2.081, 8.043, 5.765], [0.166, 2.857, 7.362], [4.703, 9.292, 6.355], [2.905, 4.459, 10.014], [6.062, 10.117, 6.867], [10.09, 9.16, 5.455], [4.045, 5.369, 12.953], [6.029, 2.026, 8.982], [3.257, 6.595, 12.167], [9.2, 10.286, 6.231], [0.839, 9.552, 9.761], [1.49, 3.804, 9.54], [0.163, 9.858, 11.193], [9.614, 5.577, 7.893], [9.95, 0.785, 11.452], [4.068, 3.739, 12.665], [9.689, 2.592, 9.721], [6.267, 6.156, 8.422], [4.158, 7.971, 12.148], [4.55, 5.86, 6.512], [1.226, 9.774, 12.415], [10.116, 6.56, 5.525], [7.469, 5.895, 6.205], [5.995, 3.833, 6.983], [8.076, 2.392, 7.44], [6.291, 0.496, 9.695], [2.033, 0.608, 14.542], [9.087, 5.544, 6.316], [8.821, 1.758, 10.79], [3.85, 4.76, 8.683], [9.573, 8.639, 11.383], [7.512, 5.102, 13.001], [6.671, 8.568, 12.856], [9.602, 7.045, 11.002], [6.465, 2.39, 7.465], [8.036, 2.879, 11.639], [0.359, 6.686, 10.043], [5.577, 8.647, 11.611], [6.118, 4.633, 21.657], [8.016, 0.546, 21.504], [4.349, 0.526, 23.588], [7.841, 1.788, 25.167], [2.509, 9.891, 21.952], [0.977, 6.308, 21.497], [3.739, 1.209, 18.321], [6.087, 2.939, 25.596], [7.519, 2.201, 20.352], [2.71, 3.261, 20.591], [9.587, 4.374, 24.065], [6.036, 10.156, 21.869], [4.348, 5.776, 23.582], [9.594, 0.498, 25.541], [0.838, 0.532, 23.584], [4.343, 7.036, 25.164], [9.553, 1.808, 21.809], [2.91, 7.138, 17.745], [9.597, 8.189, 25.594], [7.844, 8.504, 23.781], [4.346, 8.503, 23.776], [6.077, 7.304, 21.877], [9.465, 7.217, 21.261], [4.342, 1.788, 25.167], [2.592, 0.93, 19.897], [4.269, 6.194, 21.51], [9.709, 9.819, 21.934], [6.091, 3.615, 19.8], [4.808, 10.101, 19.448], [0.839, 1.789, 25.166], [2.664, 4.695, 22.003], [0.838, 3.256, 23.774], [0.84, 7.039, 25.161], [9.436, 8.13, 18.446], [8.993, 7.853, 14.17], [9.42, 3.237, 20.397], [6.098, 0.498, 25.539], [4.341, 3.25, 23.772], [2.59, 5.746, 25.526], [9.594, 9.626, 24.068], [7.837, 5.782, 23.584], [2.59, 4.369, 24.062], [7.838, 3.255, 23.776], [0.833, 5.779, 23.581], [1.399, 5.2, 19.868], [2.634, 1.95, 22.142], [4.356, 7.691, 19.892], [6.159, 8.666, 20.368], [2.825, 3.132, 18.438], [2.591, 8.186, 25.592], [0.731, 5.04, 17.339], [4.038, 0.556, 21.478], [5.484, 8.188, 17.401], [6.092, 5.746, 25.54], [9.537, 4.666, 21.852], [6.091, 8.188, 25.598], [2.59, 5.176, 18.258], [6.097, 9.622, 24.07], [7.849, 0.531, 23.585], [0.949, 0.812, 21.464], [7.796, 6.017, 21.392], [6.09, 4.373, 24.066], [4.119, 4.92, 19.804], [9.589, 2.94, 25.594], [2.591, 0.497, 25.534], [7.843, 7.036, 25.168], [2.59, 2.938, 25.592], [2.665, 7.182, 21.92], [8.027, 4.685, 19.725], [0.843, 8.506, 23.77], [9.588, 5.748, 25.536], [2.594, 9.622, 24.067], [0.23, 7.081, 13.882], [6.069, 4.639, 17.9], [7.48, 0.579, 13.0], [1.891, 6.908, 12.959], [7.137, 7.041, 19.675], [0.063, 10.435, 19.688], [6.024, 3.634, 15.319], [1.03, 7.966, 20.154], [8.08, 9.775, 13.89], [9.826, 2.818, 18.241], [7.967, 6.297, 17.834], [7.309, 9.862, 15.382], [4.666, 2.321, 20.518], [-0.068, 3.566, 16.759], [6.867, 6.593, 14.314], [1.199, 2.732, 15.662], [3.229, 9.933, 17.424], [7.939, 9.59, 20.12], [0.822, 2.664, 20.437], [3.189, 2.934, 13.786], [9.861, 10.471, 14.194], [9.962, 8.772, 19.975], [3.734, 4.769, 16.478], [5.085, 3.616, 16.714], [9.031, 4.018, 15.926], [3.999, 8.484, 18.194], [5.494, 2.262, 18.048], [0.307, 5.829, 14.972]]}, "run_times": ["melt and quench of 2 cells with the learned potential PET-MAD, 64 runs (172 atoms): 2,298 to 9,386 s each on 4 vCPUs (AMD EPYC, Intel Xeon).", "r²SCAN relaxation, 128 runs (172 atoms): 112 to 1,208 s each on 16 vCPUs (AMD EPYC, Intel Xeon).", "HSE06 single point, 4 runs (172 atoms): 526 to 946 s each on 16 vCPUs (AMD EPYC, Intel Xeon)."]}